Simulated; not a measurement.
{"material": "amorphous SiO₂/largely crystalline HfO₂ with an oxide layer of 50% Ge and 50% Li, at 3.6×10¹⁴ cations/cm²", "family": "thinner and thicker dipole layers between amorphous silica and largely crystalline hafnia", "design": {"dopant": "Li", "codopant": "Ge", "share": 50, "cations": 4}, "added_cations_1e14_per_cm2": {"Ge": 1.81, "Li": 1.81}, "method": "Learned potentials made this structure. NEP89 quenched the two films, and PET-MAD relaxed them, and then, with every mass set to 25 u, melted the middle of the stack at 5000 K, held it at 3200 K for 4.5 ps, cooled it to 1400 K in 9 ps and then to 100 K, and relaxed it. r²SCAN at 500 eV (PAW, Γ point, dipole correction) then relaxed it for up to 12 steps, towards 0.12 eV/Å. Atoms tagged 0 stayed where the potentials put them, and those tagged 2 moved as one body. The undoped stacks' and crystalline oxides' values were calculated beforehand in the DFT code, with the same PAW files. A threshold shift is the vacuum step of a blank, which is the same stack with a layer of HfO₂, less this stack's. The blank's layer has as many cations as this one. What HSE06 adds to the blank is taken from a blank with eight. No cell was tested for whether bonds still join the silica to the hafnia.", "check_against_measurements": "At this dose the method failed its check. With La, Al and Y, mean shifts from the blank were 0.165 V off, where predicting no shift gives 0.166, though the three came out in the measured order. From the stack with no layer, which wasn't the check's zero, they were 0.05 V off. The measured values were interpolated or scaled from other doses, and the other elements and quantities are unchecked at this one. No measured shift was compared for Ge. No measured shift was compared for Li.", "limits": "There is no silicon channel, gate metal or fixed charge, and the layer was put at the interface by hand. The potentials have no explicit long-range electrostatics. PET-MAD's energies favour large dipoles more than r²SCAN's do, so it probably exaggerates differences between layers. The slab's free faces can set its gap. The melt's height is fixed by an assumed volume for each oxide, which the added thickness mostly repeats.", "note": "This is one small glass. Its step scatters from glass to glass by 0.6 to 1.2 V, depending on the layer, so only the mean of many is a prediction. A state's shares are as the DFT code divides it among the atoms, and another division would give other shares.", "zero_of_the_shifts": "The blank only adds HfO₂ to HfO₂, which should shift nothing, yet its vacuum step lies 0.21 ± 0.05 V from that of the stack with no layer, for an unknown cause. So the zero of these shifts is unsure by about that much, and those from the blank were mostly more negative than the measured ones.", "threshold_shift_of_all_cells_V": {"mean": -0.476, "standard_error": 0.076, "cells": 126, "mean_from_the_stack_with_no_layer": -0.257}, "r2SCAN": {"vacuum_step_hafnia_less_silica_eV": -0.771, "slab_gap_eV": 4.171, "highest_filled_state_shares": {"O": 0.93, "Si": 0.05, "Hf": 0.0, "Li": 0.02, "Ge": 0.0}, "lowest_empty_state_shares": {"O": 0.61, "Si": 0.1, "Hf": 0.06, "Li": 0.02, "Ge": 0.21}, "threshold_shift_V": -0.603, "largest_force_left_eV_per_angstrom": 0.054, "dopants": {"Ge": {"effective_coordination_number": 3.92, "oxygen_bond_angstrom": 1.75, "share_of_its_oxygens_on_Si": 0.57, "share_of_its_oxygens_on_Hf": 0.43}, "Li": {"effective_coordination_number": 2.37, "oxygen_bond_angstrom": 1.918, "share_of_its_oxygens_on_Si": 0.8, "share_of_its_oxygens_on_Hf": 0.4}}, "Si_O_Si_bridges": 44, "oxygens_on_one_Si": 8, "O_O_bonds": 0}, "structure_from_the_learned_potentials": {"cell_angstrom": [10.5, 10.5, 27.0], "elements": "O O O O Si O Si O O O O O Si O O Si Si Si O Si Si O O O Si O Si O O Si O O O Si O O O O O Si Si O O Si O O O O O Si Si O O O O O O Si Si O Si O O O Si Si O O Si O O Si O Hf Hf O O O O O O O O O O O O Hf O O Hf Hf O O O Hf Hf O O Hf O Hf Hf O Hf Hf Hf Hf O O Hf O Hf O O O O O O O O O O Hf O O O O Hf Hf Hf Hf O O O O Hf O Hf O O Hf O O Li O Ge O O Li O O Ge", "tags": "010011110010000101000110111100010010000011101100100010111111000110101101212112222211122112221222111211121121112222121111211121222112122222212111111111111", "positions_angstrom": [[7.958, 3.794, 7.455], [6.159, 8.502, 9.842], [5.118, 6.359, 5.155], [9.864, 5.05, 5.904], [2.976, 9.475, 9.448], [1.387, 2.86, 9.859], [3.848, 5.116, 10.112], [7.291, 10.359, 12.659], [9.252, 0.925, 7.606], [0.346, 1.408, 5.473], [4.581, 4.269, 11.313], [6.62, 9.999, 7.469], [1.799, 3.466, 8.417], [5.679, 4.941, 7.244], [5.818, 0.955, 5.296], [10.214, 8.16, 11.996], [1.825, 1.175, 6.151], [6.345, 6.915, 10.161], [1.164, 7.209, 6.362], [4.845, 2.131, 5.847], [5.746, 4.946, 5.611], [6.158, 3.423, 9.504], [6.423, 2.158, 11.667], [1.703, 10.051, 6.156], [2.305, 1.724, 10.628], [5.004, 6.172, 9.666], [9.851, 5.672, 14.661], [8.819, 8.011, 12.868], [5.318, 7.782, 7.485], [0.31, 5.913, 6.936], [3.46, 8.271, 5.81], [3.908, 1.964, 10.76], [8.858, 8.914, 8.635], [5.643, 9.071, 8.418], [3.096, 8.496, 10.766], [2.117, 8.838, 8.235], [7.311, 4.863, 5.146], [4.976, 3.59, 5.095], [1.847, 2.175, 7.439], [2.095, 8.552, 6.637], [9.074, 7.4, 9.132], [10.456, 9.746, 12.204], [7.706, 0.539, 9.963], [9.296, 1.217, 5.977], [9.466, 5.345, 16.224], [3.281, 4.158, 8.915], [4.357, 10.012, 8.736], [9.771, 6.56, 7.961], [7.713, 6.542, 9.381], [6.4, 3.652, 7.928], [5.002, 7.804, 5.885], [8.697, 2.614, 5.401], [9.894, 7.541, 10.529], [8.28, 0.032, 5.427], [10.22, 0.348, 9.897], [9.129, 1.607, 11.956], [2.621, 5.941, 10.78], [8.921, 0.046, 8.961], [7.557, 0.963, 11.591], [1.154, 7.486, 12.348], [6.719, 10.214, 5.832], [3.318, 1.574, 5.573], [5.481, 2.404, 7.357], [1.26, 1.504, 11.904], [10.39, 0.678, 11.466], [8.514, 4.124, 5.958], [2.236, 0.308, 9.892], [6.064, 8.851, 5.207], [5.288, 2.893, 10.805], [6.58, 6.548, 11.724], [1.253, 4.799, 7.668], [2.645, 7.245, 11.751], [6.252, 2.437, 20.082], [8.722, 9.46, 17.729], [7.717, 2.435, 21.474], [10.441, 7.163, 14.776], [7.499, 4.082, 18.015], [0.999, 5.938, 20.085], [0.999, 9.442, 20.081], [1.002, 2.441, 20.091], [8.975, 9.451, 19.884], [3.763, 7.691, 21.84], [7.578, 0.674, 18.036], [10.048, 9.61, 16.219], [4.861, 7.693, 18.213], [6.569, 4.183, 21.904], [3.726, 9.452, 19.885], [0.873, 0.709, 16.684], [4.882, 0.707, 18.268], [3.761, 4.189, 21.851], [5.139, 7.686, 20.375], [7.722, 5.934, 21.473], [6.833, 5.942, 16.47], [1.324, 7.69, 21.893], [8.977, 2.438, 19.892], [5.133, 0.688, 20.374], [6.067, 4.007, 16.363], [4.794, 2.299, 16.255], [0.33, 4.414, 14.393], [10.383, 0.691, 20.376], [2.344, 0.704, 18.091], [6.077, 7.864, 16.542], [3.454, 9.463, 17.768], [6.574, 7.686, 21.9], [3.302, 6.013, 17.734], [6.102, 0.702, 16.636], [7.722, 9.439, 21.47], [3.442, 2.462, 17.746], [10.043, 2.305, 16.263], [2.02, 2.401, 16.216], [2.471, 5.938, 21.47], [6.249, 9.437, 20.085], [2.47, 2.439, 21.479], [9.009, 4.19, 21.848], [2.324, 4.176, 18.011], [1.317, 0.688, 21.903], [1.694, 5.944, 16.407], [4.244, 6.792, 15.917], [2.311, 7.768, 18.039], [7.293, 2.38, 16.136], [9.008, 0.687, 21.849], [7.549, 7.783, 17.986], [4.808, 4.318, 17.967], [8.424, 5.878, 17.848], [6.566, 0.688, 21.899], [3.666, 6.949, 13.006], [3.759, 0.691, 21.847], [1.321, 4.192, 21.905], [10.386, 7.691, 20.372], [8.693, 2.431, 17.758], [0.842, 7.864, 16.472], [10.385, 4.187, 20.379], [7.337, 9.508, 16.067], [8.976, 5.94, 19.888], [9.013, 7.692, 21.841], [3.729, 5.936, 19.888], [2.47, 9.442, 21.469], [3.726, 2.443, 19.893], [5.134, 4.184, 20.379], [10.065, 7.652, 18.066], [6.25, 5.934, 20.088], [0.8, 4.055, 16.564], [4.837, 9.567, 16.29], [10.119, 0.677, 18.277], [8.139, 9.67, 14.098], [10.102, 4.101, 18.259], [7.537, 6.85, 13.128], [5.202, 4.665, 14.549], [2.04, 9.515, 16.197], [10.297, 3.004, 13.265], [8.487, 5.515, 13.73], [6.232, 7.352, 14.239], [4.688, 6.287, 14.277]]}, "structure_after_r2SCAN": {"cell_angstrom": [10.5, 10.5, 27.0], "elements": "O O O O Si O Si O O O O O Si O O Si Si Si O Si Si O O O Si O Si O O Si O O O Si O O O O O Si Si O O Si O O O O O Si Si O O O O O O Si Si O Si O O O Si Si O O Si O O Si O Hf Hf O O O O O O O O O O O O Hf O O Hf Hf O O O Hf Hf O O Hf O Hf Hf O Hf Hf Hf Hf O O Hf O Hf O O O O O O O O O O Hf O O O O Hf Hf Hf Hf O O O O Hf O Hf O O Hf O O Li O Ge O O Li O O Ge", "tags": "010011110010000101000110111100010010000011101100100010111111000110101101212112222211122112221222111211121121112222121111211121222112122222212111111111111", "positions_angstrom": [[7.958, 3.794, 7.455], [6.142, 8.479, 9.832], [5.118, 6.359, 5.155], [9.864, 5.05, 5.904], [2.972, 9.498, 9.428], [1.376, 2.878, 9.864], [3.802, 5.108, 9.999], [7.202, 10.352, 12.592], [9.252, 0.925, 7.606], [0.346, 1.408, 5.473], [4.514, 4.306, 11.238], [6.62, 9.999, 7.469], [1.799, 3.466, 8.417], [5.679, 4.941, 7.244], [5.818, 0.955, 5.296], [10.148, 8.096, 11.972], [1.825, 1.175, 6.151], [6.287, 6.864, 10.013], [1.164, 7.209, 6.362], [4.845, 2.131, 5.847], [5.746, 4.946, 5.611], [6.139, 3.447, 9.501], [6.395, 2.179, 11.642], [1.703, 10.051, 6.156], [2.274, 1.724, 10.635], [4.927, 6.166, 9.52], [9.828, 5.5, 14.269], [8.675, 7.998, 12.731], [5.318, 7.782, 7.485], [0.31, 5.913, 6.936], [3.46, 8.271, 5.81], [3.87, 1.982, 10.793], [8.858, 8.914, 8.635], [5.643, 9.071, 8.418], [3.103, 8.498, 10.701], [2.117, 8.838, 8.235], [7.311, 4.863, 5.146], [4.976, 3.59, 5.095], [1.847, 2.175, 7.439], [2.095, 8.552, 6.637], [9.023, 7.386, 9.097], [10.39, 9.688, 12.21], [7.682, 0.555, 9.921], [9.296, 1.217, 5.977], [9.395, 5.176, 15.808], [3.305, 4.089, 8.83], [4.357, 10.012, 8.736], [9.771, 6.56, 7.961], [7.641, 6.538, 9.196], [6.4, 3.652, 7.928], [5.002, 7.804, 5.885], [8.697, 2.614, 5.401], [9.794, 7.466, 10.512], [8.28, 0.032, 5.427], [10.209, 0.291, 9.885], [9.095, 1.557, 11.916], [2.525, 5.936, 10.553], [8.905, 0.037, 8.948], [7.506, 0.963, 11.552], [1.135, 7.473, 12.188], [6.719, 10.214, 5.832], [3.318, 1.574, 5.573], [5.481, 2.404, 7.357], [1.213, 1.446, 11.884], [10.353, 0.609, 11.452], [8.514, 4.124, 5.958], [2.227, 0.334, 9.851], [6.064, 8.851, 5.207], [5.249, 2.92, 10.796], [6.533, 6.372, 11.522], [1.253, 4.799, 7.668], [2.594, 7.204, 11.57], [6.118, 2.251, 19.656], [8.615, 9.275, 17.317], [7.582, 2.248, 21.048], [10.381, 7.004, 14.352], [7.4, 3.879, 17.594], [0.865, 5.751, 19.659], [0.865, 9.256, 19.655], [0.868, 2.254, 19.665], [8.84, 9.264, 19.458], [3.629, 7.505, 21.414], [7.458, 0.491, 17.613], [9.939, 9.424, 15.791], [4.736, 7.511, 17.812], [6.435, 3.996, 21.478], [3.592, 9.265, 19.459], [0.778, 0.524, 16.249], [4.762, 0.52, 17.831], [3.627, 4.003, 21.425], [5.005, 7.499, 19.949], [7.587, 5.748, 21.047], [6.758, 5.746, 16.078], [1.19, 7.504, 21.467], [8.843, 2.252, 19.466], [4.999, 0.501, 19.948], [5.985, 3.803, 15.975], [4.702, 2.119, 15.84], [0.323, 4.264, 14.011], [10.249, 0.504, 19.95], [2.223, 0.52, 17.663], [5.985, 7.668, 16.181], [3.349, 9.283, 17.342], [6.44, 7.499, 21.474], [3.187, 5.818, 17.338], [5.999, 0.51, 16.204], [7.587, 9.253, 21.044], [3.34, 2.271, 17.321], [9.945, 2.126, 15.809], [1.932, 2.214, 15.79], [2.337, 5.751, 21.044], [6.114, 9.25, 19.659], [2.336, 2.252, 21.053], [8.875, 4.003, 21.421], [2.214, 3.977, 17.603], [1.183, 0.501, 21.477], [1.592, 5.766, 16.014], [4.17, 6.525, 15.565], [2.2, 7.594, 17.621], [7.208, 2.186, 15.706], [8.874, 0.5, 21.423], [7.448, 7.591, 17.608], [4.699, 4.121, 17.561], [8.325, 5.684, 17.432], [6.432, 0.501, 21.473], [3.638, 6.831, 12.754], [3.625, 0.504, 21.421], [1.186, 4.005, 21.479], [10.252, 7.504, 19.946], [8.593, 2.235, 17.322], [0.756, 7.692, 16.083], [10.251, 4.001, 19.953], [7.245, 9.305, 15.695], [8.842, 5.754, 19.462], [8.879, 7.505, 21.415], [3.594, 5.749, 19.462], [2.336, 9.256, 21.043], [3.592, 2.256, 19.467], [4.999, 3.998, 19.953], [9.955, 7.473, 17.646], [6.116, 5.747, 19.662], [0.717, 3.869, 16.163], [4.74, 9.362, 15.878], [10.005, 0.498, 17.835], [8.137, 9.563, 13.932], [9.986, 3.91, 17.83], [7.494, 6.729, 12.899], [5.208, 4.458, 14.124], [1.948, 9.332, 15.77], [10.156, 2.822, 13.09], [8.492, 5.364, 13.309], [6.152, 7.191, 13.963], [4.66, 6.07, 13.936]]}, "run_times": ["melt and quench of 2 cells with the learned potential PET-MAD, 64 runs (153 atoms): 1,897 to 5,195 s each on 4 vCPUs (AMD EPYC, Intel Xeon).", "r²SCAN relaxation, 127 runs (153 atoms): 91 to 842 s each on 16 vCPUs (AMD EPYC, Intel Xeon).", "HSE06 single point, 4 runs (153 atoms): 380 to 517 s each on 16 vCPUs (AMD EPYC)."]}